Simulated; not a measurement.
{"material": "HfO2 with Si on 9.38% of the cation sites, stress-free", "series": ["Fluorite oxides with 3 Si on cation sites, in a cell of 32 formula units, stress-free: the host changes", "HfO2 with n Si on cation sites, in a cell of 32 formula units, stress-free: the number n changes", "HfO2 with 3 X on cation sites, in a cell of 32 formula units, stress-free: the element X changes"], "method": "Plane-wave PAW DFT in our DFT code, with static nuclei, in a neutral periodic cell of 32 formula units, Hf29Si3O64. Structures were searched with the learned potential PET-MAD, which also proposed the steps, and relaxed on r²SCAN+rVV10's forces at the k-point (¼, ¼, ¼). Values in r²SCAN, PBEsol and LDA are each relaxed again in that functional, on its own lattice, and HSE06's are single points on the r²SCAN+rVV10 structures. Energies, gaps and charges are taken on four k-points that include Γ, after a search for lower electronic states, which also tries spin in the main method, and in the others if the gap is narrow. A gap is between the last filled and the first empty level there, a defect's included. The smooth cutoff is centred at 570 eV, or 510 eV in HSE06. The cell's edges are free and its angles held. The polar phase's long axis is a, its polar and spacer layers alternate along b, and its polar axis is c. Space groups are those of the pure oxides. The starting state was tested for a plateau by relaxing its atoms further, towards 0.001 eV/Å, and then its cell if they moved, and any fall of over 0.5 meV per formula unit was kept. The reversed states and any minimum on a route weren't tested so. The cations are in one fixed quasi-random arrangement. Coordinations are Hoppe's effective ones, with their weighted bond lengths. The dopants' and vacancies' sites aren't searched again in the reversed state, so it can differ in energy. Uniform reversal is a climbing elastic band on which the rows of anions along c are held in step, as is the ions' net shift along a and b. The atoms are otherwise free. A barrier is its top over the starting state. That top wasn't tested for a second unstable direction, so a lower way may lie beside it. The polarisation is half the charge that a reversal moves along c, by Berry phases. Those phases, and the images' and the reversed state's energies, are at (¼, ¼, ¼). The steepest slope is the field along c at which the band's own path would run downhill throughout. Nothing is relaxed in a field, so it only estimates the intrinsic coercive field. Real films switch by nuclei and moving walls, at lower fields.", "known_errors": ["The checks against measurements give mean differences, for r²SCAN+rVV10 unless another method is named. Our marks were set beforehand. A value's is in brackets, and changes between compositions or stresses have to be within 50% of their size, with 80% going the right way.", "The polarisation by the tetragonal route, against spontaneous ones inferred from Y-doped HfO2 films: 12% off on 3 values (mark 20%). This met our marks.", "That polarisation, against √3 times the remanent one of (111) HfO2 films with Ce, Y or Zr: 2.1 times as large on 5 values (mark 20%); the changes are 46% off; 2 of 2 go the right way. This missed our marks. A remanent value counts only the part of a film that is polar and switches.", "The steepest slope of a uniform reversal's energy against its polarisation, on the route where it's least, against the coercive fields along c of (111) HfO2 films with Ce, Y or Zr: 7.7 times as large on 5 values (mark 50%). This missed our marks. Films switch by nuclei and moving walls.", "Barriers have no measured values. Other dopants weren't checked, nor the effects of vacancies or strain.", "VASP's r²SCAN+rVV10 differs by 4% on 22 barriers (of 74 meV per formula unit on average).", "In undoped crystals, on 24 barriers (of 106 meV per formula unit on average), the differences from the RPA are 5% for r²SCAN+rVV10, 7% for r²SCAN, 5% for PBEsol, 9% for LDA and 12% for HSE06.", "The free path is searched twice, the second time harder, and the lower sound one is kept. ", "Our DFT code warns that the Berry phases' mesh is coarse, but 2×2×4 k-points changed 15 polarisations by 0.3% at most.", "Another quasi-random arrangement of the dopants changed 48 uniform barriers by 11% on average, and 37 meV per formula unit at most."], "doubts": ["Some of these results are doubtful; see the notes after them."], "starting_state": {"r²SCAN+rVV10": {"a_b_c_A": [5.293, 4.953, 5.017], "volume_per_cation_site_A3": 32.88, "by_element": {"Si": {"coordination": 5.4, "bond_A": 1.794, "bader_charge_e": 3.31}, "Hf": {"coordination": 6.2, "bond_A": 2.107, "bader_charge_e": 2.73}, "O": {"coordination": 2.9, "bond_A": 2.054, "bader_charge_e": -1.39}}, "mean_anion_shifts_from_fluorite_A": {"tetragonal_along_a": 0.413, "polar_along_c": 0.172, "antipolar_along_c": 0.258}}, "gap_eV": {"r²SCAN+rVV10": 4.99, "HSE06": 6.17}}, "uniform_reversal": {"by the tetragonal structure": {"motion": "The threefold oxygens go back through their fluorite sites, and the same layers end polar.", "no_band_to_a_reversed_state": "In r²SCAN+rVV10 the reversed state relaxed to a structure nearer to the tetragonal phase. It ended 0.31 Å rms from the pure tetragonal phase, with 0 atoms over 0.7 Å from its sites, and 10% of the way to the polar phase.", "r²SCAN+rVV10": {"tetragonal_minimum": "a distorted one, in which only 52% of the Hf and Zr that could have eight bonds keep them", "anions'_mean_travel_against_the_cations_A": 0.165, "effective_charge_of_an_anion_over_that_travel_e": -1.89, "images": {"charge_switched_uC_per_cm2": [0.0, 4.6, 9.5, 14.2, 20.2, 26.5, 30.5], "energy_meV_per_formula_unit": [0.0, 3.3, -1.3, -12.1, -26.6, -42.2, -49.8], "largest_force_left_eV_per_A": 0.05}}, "top": {"r²SCAN+rVV10": {"a_b_c_A": [5.29, 4.969, 5.014], "volume_per_cation_site_A3": 32.95, "by_element": {"Si": {"coordination": 4.7, "bond_A": 1.755, "bader_charge_e": 3.31}, "Hf": {"coordination": 6.2, "bond_A": 2.106, "bader_charge_e": 2.73}, "O": {"coordination": 2.9, "bond_A": 2.046, "bader_charge_e": -1.39}}, "mean_anion_shifts_from_fluorite_A": {"tetragonal_along_a": 0.405, "polar_along_c": 0.146, "antipolar_along_c": 0.216}}, "gap_eV": {"r²SCAN+rVV10": 5.07, "HSE06": 6.25}}}, "with the layers changing roles": {"motion": "The spacer layers turn polar as the polar ones turn into spacers. Halfway is the Pbcn structure, or the tetragonal one where the antipolar shift vanishes.", "no_band_to_a_reversed_state": "In r²SCAN+rVV10 the reversed state relaxed to a structure nearer to the tetragonal phase. It ended 0.31 Å rms from the pure tetragonal phase, with 0 atoms over 0.7 Å from its sites, and 10% of the way to the polar phase."}, "across the cation planes": {"motion": "The threefold oxygens go on through a plane of cations, by the Pbcm structure. That moves charge the opposite way to the other two routes.", "no_band_to_a_reversed_state": "In r²SCAN+rVV10 the reversed state relaxed to a structure nearer to the tetragonal phase. It ended 0.31 Å rms from the pure tetragonal phase, with 0 atoms over 0.7 Å from its sites, and 10% of the way to the polar phase."}}, "notes_on_the_results": {"doubts": ["The cell that is listed as the polar phase is strongly distorted, and lies 28% of the way to the tetragonal phase. The other energies count from it.", "In r²SCAN, the polar phase relaxed to a structure nearer to the Pbcn phase. It ended 0.15 Å rms from the pure Pbcn phase, with 0 atoms over 0.7 Å from its sites, and 2% of the way to the monoclinic phase."]}, "run_times": ["tighter r²SCAN+rVV10 relaxations of the phases in our DFT code, 13 runs (96 atoms): 92 to 318 s each on 8 vCPUs (AMD EPYC, Intel Xeon).", "one route's r²SCAN+rVV10 relaxations and elastic bands in our DFT code, with starts and steps from PET-MAD, 3 runs (96 atoms): 465 to 1,477 s each on 4 vCPUs (AMD EPYC).", "r²SCAN+rVV10 single points in our DFT code, with a search for lower electronic states and Bader charges (96 atoms): 903 s on 8 vCPUs (AMD EPYC).", "the phases, bands and saddle relaxed again in r²SCAN, in our DFT code, with steps from PET-MAD (96 atoms): 419 s on 4 vCPUs (AMD EPYC).", "tighter r²SCAN relaxations of the phases in our DFT code (96 atoms): 200 s on 8 vCPUs (AMD EPYC).", "r²SCAN single points in our DFT code, with a search for lower electronic states (96 atoms): 196 s on 8 vCPUs (AMD EPYC).", "the phases, bands and saddle relaxed again in PBEsol, in our DFT code, with steps from PET-MAD (96 atoms): 307 s on 4 vCPUs (AMD EPYC).", "tighter PBEsol relaxations of the phases in our DFT code (96 atoms): 199 s on 8 vCPUs (AMD EPYC).", "PBEsol single points in our DFT code, with a search for lower electronic states (96 atoms): 70 s on 8 vCPUs (AMD EPYC).", "the phases, bands and saddle relaxed again in LDA, in our DFT code, with steps from PET-MAD (96 atoms): 314 s on 4 vCPUs (AMD EPYC).", "tighter LDA relaxations of the phases in our DFT code (96 atoms): 183 s on 8 vCPUs (AMD EPYC).", "LDA single points in our DFT code, with a search for lower electronic states (96 atoms): 73 s on 8 vCPUs (AMD EPYC).", "HSE06 single points in our DFT code, with a search for lower electronic states (96 atoms): 48 s on one H200.", "r²SCAN+rVV10 single points in our DFT code, with a search for lower electronic states and Berry phases (96 atoms): 293 s on 8 vCPUs (AMD EPYC).", "r²SCAN+rVV10 single points in our DFT code, with a search for lower electronic states (96 atoms): 203 s on 8 vCPUs (AMD EPYC)."]}